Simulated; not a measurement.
{"formula": "LiAlMo2O8", "space_group": "P-1", "property": "orbital make-up of the electronic states", "method": {"name": "r²SCAN, with Löwdin's projections of the states", "program": "our DFT code", "known_error": "In our tests on 61 crystals, our DFT code and VASP agreed within 0.05 eV on a centre and 1 point on a share nine times in ten, but another choice of orbitals often changes a share by 10 to 60% of itself, and typically moves a centre by 0.1 eV, or by 0.3 for an early metal's d and 0.7 for a metal's p."}, "notes": ["Our DFT code projects the states on free atoms' orbitals, made orthogonal by Löwdin's method, and our own script averages over energy, so counts and shares are approximate.", "A shell's centre is the mean energy of the middle 80% of its filled states, over all its element's atoms, and its marks are the means around their 10% and 90% points. Its count includes its share of the bonds, so a formally empty shell has one too.", "What a shell has below the lowest energy that is counted, as in the 2s bands of N, O and F, is left out, so its count can be short.", "Energies are from the valence-band top, and states are counted down to −12 eV. A shell may have gaps between its marks, so its centre is a mean and needn't be a level. Weight in a distant band can pull a mark far out, and the centre too.", "The shares of the highest filled and the lowest empty state are means over any states that are degenerate with them. Those within 0.3 eV can differ, since a flatter band nearby can outweigh that state.", "The rest of the states lies in shells that aren't named, such as most elements' outer s, or in no orbital, as between the atoms. Most metals' empty p shells aren't projected on, so their neighbours' counts and shares take in part of that weight.", "The remaining notes are on the crystal's structure and ground state.", "In a wide-gap oxide of Ti, V, Nb, Ta, Mo or W, the gap in r²SCAN is typically 0 to 15% below the measured edge of absorption, by our tests."], "structure": {"cell": {"a": 6.626, "b": 7.024, "c": 7.184, "alpha": 90.93, "beta": 110.7, "gamma": 105.29}, "sites": [["Li", "2i", 0.2311, 0.0535, 0.2438], ["Al", "2i", 0.4089, 0.5995, 0.8243], ["Mo", "2i", 0.1776, 0.5322, 0.2855], ["Mo", "2i", 0.3328, 0.0771, 0.7893], ["O", "2i", 0.0912, 0.9854, 0.8361], ["O", "2i", 0.1202, 0.5536, 0.8433], ["O", "2i", 0.2514, 0.5396, 0.5477], ["O", "2i", 0.2498, 0.0762, 0.5356], ["O", "2i", 0.281, 0.774, 0.24], ["O", "2i", 0.3136, 0.3681, 0.2207], ["O", "2i", 0.4241, 0.3467, 0.8905], ["O", "2i", 0.4752, 0.8762, 0.8458]], "relaxed_in": "r²SCAN", "starting_structure": "a measured one from the Crystallography Open Database"}, "values": {"filled_shells": {"Al 3p": {"electrons_per_atom": 0.6, "centre_eV": -4.1, "lower_mark_eV": -5.2, "upper_mark_eV": -1.6}, "Mo 4d": {"electrons_per_atom": 3.4, "centre_eV": -3.71, "lower_mark_eV": -5.1, "upper_mark_eV": -2.2}, "O 2p": {"electrons_per_atom": 4.8, "centre_eV": -2.12, "lower_mark_eV": -4.7, "upper_mark_eV": -0.3}}, "shares_within_0.3_eV_of_the_valence_band_top_percent": {"O 2p": 98, "Mo 4d": 1, "the rest": 2}, "shares_within_0.3_eV_of_the_conduction_band_bottom_percent": {"Mo 4d": 58, "O 2p": 34, "Al 3p": 1, "the rest": 6}, "shares_of_the_highest_filled_state_percent": {"O 2p": 98, "the rest": 2}, "shares_of_the_lowest_empty_state_percent": {"Mo 4d": 58, "O 2p": 34, "the rest": 7}}, "ground_state": {"method": "r²SCAN", "program": "our DFT code", "energy_above_hull_meV_per_atom": 0, "magnetic_order": "none"}, "run_times": {"this_property": ["Our DFT code, r²SCAN single point with density of states (24 atoms, 80 k-points, 810-point k-mesh for the density of states): 71 s on 16 vCPUs (AMD EPYC)."]}}